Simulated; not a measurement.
{"formula": "Sc2Ni2Al", "space_group": "C2/c", "property": "relaxed structure and formation energy", "method": {"name": "r²SCAN", "program": "dft", "known_error": "On alloys and other crystals with few anions or none in our tests, it missed measured formation enthalpies by 0.05 eV per atom and volumes by 1.5% on average. Its competing phases and elements may have used any of our builds. Put on one zero, their energies agreed within 0.13 meV per atom in nine of ten, but about one magnetic run in fifty ended in another state."}, "notes": ["A learned potential took the relaxation's first steps, and DFT finished it. No distortion of lower symmetry was looked for, except any that an order of spins or orbitals brings, so the crystal may be unstable against one.", "The hull is built from a list of measured and predicted phases of these elements, in the same method. Most of those were relaxed by a learned potential and then loosely by DFT, which in a few left the potential's cell as it was.", "In our tests the cohesive energies of 22 transition metals missed by 0.4 eV per atom on average, and a compound carries its elements' errors in proportion.", "The states at the Fermi level are averaged over about 0.1 eV.", "The formation energy is relative to hcp Sc (ferromagnetic in r²SCAN, unlike the real metal; the moments lower that metal by about 40 meV per Sc atom), ferromagnetic fcc Ni and fcc Al."], "values": {"formation_energy_eV_per_atom": -0.581, "energy_above_hull_meV_per_atom": 9, "cohesive_energy_eV_per_atom": 4.77, "band_gap_eV": 0.0, "states_at_fermi_level_per_eV_per_atom": 0.67, "unenhanced_sommerfeld_coefficient_mJ_per_K2_per_mol_of_atoms": 1.57, "density_g_per_cm3": 4.85, "volume_Å3_per_atom": 16.04, "magnetic_order": "none", "dimensions_of_bonding": 3, "is_polar": false, "nearest_neighbours_Å": {"Ni–Ni": 2.34, "Ni–Al": 2.44, "Sc–Ni": 2.64}, "neighbours": {"Sc": "6 Ni at 2.64 to 2.89 Å, 4 Al (1 at 3.02, 2 at 3.03 and 1 at 3.05 Å) and 5 Sc at 3.24 to 3.38 Å", "Ni": "2 Ni at 2.34 and 2.78 Å, 2 Al at 2.44 and 2.46 Å and 6 Sc at 2.64 to 2.89 Å", "Al": "4 Ni (2 at 2.44 and 2 at 2.46 Å) and 8 Sc (2 at 3.02, 4 at 3.03 and 2 at 3.05 Å)"}, "lowest_mixture_of_other_formulas": [{"formula": "ScNiAl", "space_group": "Pnma", "share_of_atoms": 0.6, "formation_energy_eV_per_atom": -0.648, "structure_is_from": "our own calculations"}, {"formula": "ScNi", "space_group": "Pm-3m", "share_of_atoms": 0.4, "formation_energy_eV_per_atom": -0.466, "structure_is_from": "the Materials Project"}], "energy_above_that_mixture_meV_per_atom": -6}, "structure": {"cell": {"a": 8.921, "b": 5.015, "c": 7.412, "beta": 104.69}, "sites": [["Sc", "8f", 0.1487, 0.1594, 0.1475], ["Ni", "8f", 0.1339, 0.3575, 0.5009], ["Al", "4e", 0, 0.6587, 0.25]], "relaxed_in": "r²SCAN", "before_relaxation": {"source": "a calculated one from the Alexandria database", "space_group": "C2/c", "cell": {"a": 8.986, "b": 5.056, "c": 7.429, "beta": 104.63}, "sites": [["Sc", "8f", 0.149, 0.1571, 0.1481], ["Ni", "8f", 0.1337, 0.3588, 0.501], ["Al", "4e", 0, 0.6613, 0.25]]}}, "notes_on_the_results": {"notes": ["The crystal lies 9 meV per atom above another structure of this formula, one built by analogy with a form of Lu₂Ni₂Al, in space group Immm. That structure has a formation energy of −0.590 eV per atom and 16.0 Å³ per atom, and is listed with 5 atoms in its primitive cell. On its own mesh of k-points, that structure's gap is zero in r²SCAN.", "No lower state came from starting with parallel or opposed spins."]}, "run_times": {"relaxation_and_ground_state": ["The learned potential PET-OMat, first guess at the structure, which DFT may not use (10 atoms): 8 s on 4 vCPUs (AMD EPYC).", "r²SCAN single point, 2 runs (10 atoms): 14 s (200 k-points, light settings) and 16 s (72 k-points, spin-polarised) on 4 vCPUs (AMD EPYC).", "r²SCAN single point, 9 runs: from 8 s (10 atoms, 200 k-points, spin-polarised, light settings) to 17 s (20 atoms, 100 k-points, spin-polarised, light settings) on 16 vCPUs (AMD EPYC), summing to 1.9 min.", "r²SCAN relaxation (10 atoms, 240 k-points, 6 steps): 9 s on 16 vCPUs (AMD EPYC).", "r²SCAN single point with band energies (10 atoms, 300 k-points, bands at 369 k-points): 9 s on 16 vCPUs (AMD EPYC).", "Together these used 37 vCPU-minutes."]}}